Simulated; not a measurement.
{"formula": "Bi2WO6", "space_group": "Aea2", "property": "quasiparticle band gap", "method": {"name": "G₀W₀ from r²SCAN, without phonons or spin–orbit coupling, but for the values that name the coupling", "program": "dft", "known_error": "In our tests on 47 oxides of early transition metals, G₀W₀ from r²SCAN was nearly always too wide: by 0.3 eV on average against ten band gaps, and by 1.2 against 37 edges of absorption. With Ti, V or Cr that is probably partly because our basis is incomplete."}, "notes": ["For the gap with spin–orbit coupling, each band edge is moved as the coupling moves it in r²SCAN.", "Excitons absorb light below this gap: by some tens of meV in a covalent semiconductor, by up to several tenths of an eV in an oxide, and by 1 to 4 eV where molecular ions or separate groups, such as NO₂⁻ or VO₄³⁻, hold them.", "The DFT code gives the quasiparticle levels, and our own scripts extrapolate them in plane waves and k-points and interpolate them onto a denser mesh of k-points.", "Coordinates of k are in the reciprocal axes of the conventional cell."], "caution": "Some of these results are doubtful; see the notes after them.", "values": {"band_gap_eV": 3.67, "gap_type": "direct, or nearly so", "valence_top_at": "zone-boundary point k = (0, 1, 0)", "conduction_bottom_at": "zone-boundary point k = (0, 1, 0)", "least_direct_gap_eV": 3.67, "numerical_error_eV": 0.06, "quasiparticle_weight_at_valence_top": 0.76, "quasiparticle_weight_at_conduction_bottom": 0.79, "gap_between_the_same_states_in_r²SCAN_eV": 2.52, "gap_between_the_same_states_with_bare_exchange_eV": 11.2, "band_gap_with_spin_orbit_eV": 3.62, "valence_top_with_spin_orbit_at": "near k = (0.15, 1, 0)", "conduction_bottom_with_spin_orbit_at": "near k = (0.15, 1, 0)", "least_direct_gap_with_spin_orbit_eV": 3.62}, "structure": {"cell": {"a": 5.497, "b": 16.555, "c": 5.518}, "sites": [["Bi", "8b", 0.0246, 0.1733, 0], ["W", "4a", 0, 0, 0.4634], ["O", "8b", 0.0776, 0.1071, 0.3889], ["O", "8b", 0.2342, 0.2495, 0.7132], ["O", "8b", 0.2433, 0.4794, 0.1707]], "relaxed_in": "r²SCAN", "starting_structure": "a calculated one from the Materials Project"}, "ground_state": {"method": "r²SCAN", "program": "dft", "energy_above_hull_meV_per_atom": 0, "band_gap_eV": 2.52, "band_gap_with_spin_orbit_eV": 2.51, "magnetic_order": "none"}, "notes_on_the_results": {"notes": ["Other k-points, in another valley or along a flat band, lie so near an edge in energy that whether the gap is direct is too close to tell. Taken at face value, the conduction band is 0.03 eV higher at Γ than at the zone-boundary point k = (0, 1, 0).", "On 24 k-points, with the screening and the empty bands cut off at 100 eV, G₀W₀'s gap is an unconverged 3.52 eV. Extrapolating the mesh, from 15 and 24 points, changes that by +0.01 eV. Extrapolating the basis, by runs with harder PAW files and cutoffs of up to 260 eV on a coarser mesh, and by a remainder that is fitted to higher cutoffs in small cells, changes it by +0.15 eV. The numerical error is about ±0.06 eV, mostly from the basis."]}, "run_times": {"this_property": ["G₀W₀@r²SCAN quasiparticle energies with their ground state, 4 runs (18 atoms): from 15 s (4 k-points, 650 bands, 100 eV screening cutoff) to 66 s (15 k-points, 650 bands, 100 eV screening cutoff) on 4 vCPUs (AMD EPYC), summing to 2.7 min.", "G₀W₀@r²SCAN quasiparticle energies with their ground state, 2 runs (18 atoms): 44 s (24 k-points, 650 bands, 100 eV screening cutoff) and 62 s (4 k-points, 2,500 bands, 260 eV screening cutoff) on 16 vCPUs (AMD EPYC).", "r²SCAN single point with band energies, 2 runs (18 atoms, 36 k-points): 12 s (bands at 2 k-points) and 19 s (bands at 11 k-points) on 4 vCPUs (AMD EPYC).", "r²SCAN+SOC single point with band energies (18 atoms, 36 k-points, with a search for the band edges over many further k-points): 24 s on 16 vCPUs (AMD EPYC).", "Together these used 48 vCPU-minutes."]}}